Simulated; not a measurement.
{"step": "H2* → 2 H*", "covered_by": "Si*, 12 in the cell, or 10.4 a nm²", "face": "NiSi(111)", "about": "Part of a network of reactions for the thermal atomic layer deposition of NiSi on itself. The slab was cut from the crystal at rev-vdW-DF2's lattice (a = 5.156, b = 3.364, c = 5.600 Å), and is 8.2 Å thick, with its lowest 57% of atoms held and Ni and Si outermost. In rev-vdW-DF2 it had the lowest surface energy, by only 1 to 3%, of 39 endings of 9 low-index faces that aren't polar, each in its smallest cell, at chemical potentials midway between those of the film's equilibria with its two neighbouring solids. In rev-vdW-DF2's tests of this slab with Cl, CO and an adatom, a finer k-mesh than the energies' moved an energy of adsorption by up to 0.01 eV (0.8%), a wider cell (where the site was the same) by 0.009 eV (0.7%), and more held layers by 0.03 eV (2.3%), where the percentages are of those energies' mean size.", "method": "Plane-wave PAW DFT in our DFT code. rev-vdW-DF2 made the structures and vibrations, from starts that learned potentials proposed, and r²SCAN+rVV10, optB88-vdW and RPBE are single points on those structures. optB88-vdW is close kin to rev-vdW-DF2, so their agreement shows little. RPBE has no dispersion, so it binds large fragments too weakly, to the slab and to each other. A star marks what is adsorbed. Energies are electronic, with no zero-point energy unless they say so. PET-MAD ran with D3 dispersion. The slab is Ni42Si48, with its lowest 51 atoms held, in a cell of 1.16 nm² by 25 Å, with a dipole correction. Its k-mesh is 2×2 shifted for structures and 3×3 shifted for energies, which are extrapolated from a Gaussian smearing of 0.2 eV. Each energy had a search for lower electronic states. rev-vdW-DF2's also tested for a magnet, and the other methods have spin only where it found one. In a bond or a structure the slab's atoms are marked (s) and the layer's (l), and z is from the slab's highest atom under the layer alone. Atoms count as bonded within 1.22 times the sum of their covalent radii plus 0.1 Å, and hollows of different stacking aren't told apart. Wavenumbers are with the slab held still, so by the reduced mass the stretch of a bond to one of its atoms is too low, by up to about half where that atom is much the lighter. The layer is held still too, so the stretch of a heavy atom's bond to one of its light atoms can be several times too low. The layer serves as the surface. Its atoms stay near their places in the lowest arrangement found in which all touch the slab, and none of the slab's moves by over about 1.8 Å. Each energy is taken against that layer alone. Whatever the equation names is added to the whole layer. Whether such a layer would form, or last at a process's temperature, isn't tested here. Each reactant and product is at its lowest found, in a cell of its own with the whole layer. But H2* was sought by landing the free molecule, so a lower form may lie behind a barrier. A path may pass through such a form, and the values still count from the given one.", "the_layer_alone_in_rev-vdW-DF2": {"copies_by_their_bonds": {"Si to 1 Ni and 2 Si": 4, "Si to 2 Si": 4, "Si to 2 Ni and 1 Si": 1, "Si to 1 Ni and 1 Si": 1, "Si to 1 Si": 1, "Si to 1 Ni and 3 Si": 1}, "contacts_of_bonding_length_between_copies": {"Si–Si": 14}}, "search": "The learned potential PET-MAD began 18 scans and 40 guesses with the bonds half made, and refined the lowest. DFT tried 3 of its lowest paths, and a lower one may exist. Moves between sites are taken to be faster than the step.", "known_errors": ["Against 15 barriers of small molecules on Ru, Rh, Ir and NiAl, derived from measurements (three are those of functionals that match molecular beams, one of them RPBE), the mean absolute error was 0.41 eV (46% of the mean size) in rev-vdW-DF2, 0.50 (55%) in r²SCAN+rVV10, 0.35 (39%) in optB88-vdW and 0.16 (18%) in RPBE. On average rev-vdW-DF2 put the 7 from the gas 0.56 eV (77%) too low, the 5 splittings on the surface 0.29 eV (31%) too low and the 3 recombinations 0.28 eV (22%) too high. In rev-vdW-DF2, 29 differences between them of over 0.2 eV (0.87 on average) were 58% off, and 86% had the right sign. So rev-vdW-DF2 missed our pass mark (0.2 eV and 25%, with differences under 50% off and 85% right in sign). RPBE met it. Trends between faces are barely tested. No measured case had a halogen, a precursor or a large ligand, or was on Mo or a silicide.", "That check is of clean faces. Among spectators only two values were checked, water's binding among O on Ru and CO's barrier to burning among O on Rh (with 0.44 of a layer, against the measured 0.5), and the mean absolute error was 0.18 eV (20% of the mean size) in rev-vdW-DF2, 0.33 (37%) in r²SCAN+rVV10, 0.18 (21%) in optB88-vdW and 0.27 (30%) in RPBE. These are too few for a pass.", "A lower arrangement may exist. A fragment that is no step's reactant has seldom had such a start.", "Of 161 random states and tops on covered faces, a search twice as long from another seed found one lower by over 0.1 eV for 29 (18%), by 1.12 eV at most, and only a higher one for 25. It found one for 1 of the 2 that had none.", "In 14 random cases with no spin in the narrower cells, VASP's r²SCAN+rVV10 gave the saddles' heights over their two ends within 0.008 eV of this program's on average (1.0% of their mean size), and 0.04 eV at worst."], "outcome": "The top is a saddle that was converged on DFT's forces, with a negative curvature along its mode. DFT relaxations from its two sides gave the structures before and after it. Those could stop at 0.05 eV/Å, so either may be a shelf and no true minimum.", "top_above_the_reactants_eV": {"covered": {"rev-vdW-DF2": 0.37, "r²SCAN+rVV10": 0.25, "optB88-vdW": 0.44, "RPBE": 0.43, "range": "0.19 eV, 51% of their mean size (0.19 eV without RPBE)"}, "clean": {"rev-vdW-DF2": 0.18, "r²SCAN+rVV10": 0.09, "optB88-vdW": 0.25, "RPBE": 0.28}}, "top_above_the_free_molecule_eV": {"covered": {"rev-vdW-DF2": 0.29, "r²SCAN+rVV10": 0.18, "optB88-vdW": 0.35, "RPBE": 0.45, "range": "0.27 eV, 85% of their mean size (0.17 eV without RPBE)", "signs": "agree"}, "clean": {"rev-vdW-DF2": 0.12, "r²SCAN+rVV10": 0.03, "optB88-vdW": 0.17, "RPBE": 0.29}}, "top_above_the_products_eV": {"covered": {"rev-vdW-DF2": 1.65, "r²SCAN+rVV10": 1.94, "optB88-vdW": 1.71, "RPBE": 1.61, "range": "0.33 eV, 19% of their mean size (0.29 eV without RPBE)"}, "clean": {"rev-vdW-DF2": 1.33, "r²SCAN+rVV10": 1.52, "optB88-vdW": 1.39, "RPBE": 1.35}}, "reaction_energy_eV": {"covered": {"rev-vdW-DF2": -1.28, "r²SCAN+rVV10": -1.69, "optB88-vdW": -1.27, "RPBE": -1.18, "range": "0.51 eV, 38% of their mean size (0.42 eV without RPBE)", "signs": "agree"}, "clean": {"rev-vdW-DF2": -1.15, "r²SCAN+rVV10": -1.43, "optB88-vdW": -1.15, "RPBE": -1.08}}, "rise_of_the_top_from_the_clean_face_eV": {"rev-vdW-DF2": 0.17, "r²SCAN+rVV10": 0.15, "optB88-vdW": 0.18, "RPBE": 0.16, "range": "0.03 eV, 18% of their mean size (0.03 eV without RPBE)", "signs": "agree"}, "rates": {"about": "By transition-state theory, at kT/h over the highest in free energy of the top and the two sides, with no tunnelling, diffusion or count of equivalent paths. Where two fragments meet, a constant is per site, and is to be multiplied by both coverages. The adsorbate's atoms vibrate harmonically on a rigid slab, with imaginary modes and those under 50 cm⁻¹ raised to that, which understates the entropy of what is loosely bound. They leave out the layer's own vibrations and the entropy of its arrangements.", "°C": [200, 300, 400], "forward": {"rev-vdW-DF2_zero_point_change_to_the_top_eV": 0.01, "rev-vdW-DF2_prefactor_over_the_top_at_300_°C_per_s": "3.2e+10", "log10_rate_constant_per_s": {"rev-vdW-DF2": [6.6, 7.2, 7.6], "r²SCAN+rVV10": [7.9, 8.2, 8.4], "optB88-vdW": [5.8, 6.5, 7.0], "RPBE": [6.0, 6.7, 7.1], "range": [2.1, 1.7, 1.4], "range_without_RPBE": [2.1, 1.7, 1.4]}}, "backward": {"rev-vdW-DF2_zero_point_change_to_the_top_eV": -0.08, "rev-vdW-DF2_prefactor_over_the_top_at_300_°C_per_s": "1.1e+13", "log10_rate_constant_per_s": {"rev-vdW-DF2": [-3.8, -0.8, 1.3], "r²SCAN+rVV10": [-6.9, -3.3, -0.9], "optB88-vdW": [-4.4, -1.3, 0.9], "RPBE": [-3.4, -0.5, 1.6], "range": [3.5, 2.8, 2.5], "range_without_RPBE": [3.1, 2.5, 2.2]}}, "from_the_gas": {"about": "Of an ideal gas that is trapped at every collision, and then either leaves or takes this step, on 15 sites a nm².", "collisions_per_site_and_s_at_10_Pa": [57000.0, 52000.0, 48000.0], "log10_chance_per_collision": {"rev-vdW-DF2": [-5.0, -4.4, -4.0], "r²SCAN+rVV10": [-3.8, -3.4, -3.1], "optB88-vdW": [-5.6, -4.9, -4.4], "RPBE": [-6.7, -5.8, -5.2], "range": [2.9, 2.4, 2.1], "range_without_RPBE": [1.8, 1.5, 1.3]}}}, "in_rev-vdW-DF2": {"apart": {"H2*": "no bond to the slab", "H*": "H to 1 Si"}, "along_the_path": {"before": {"eV_against_the_top_on_the_structures_mesh": -0.22, "parting_H1–H2_Å": 0.75, "bonded": "no bond to the slab"}, "top": {"eV_against_the_top_on_the_structures_mesh": 0.0, "parting_H1–H2_Å": 0.85, "bonded": "no bond to the slab"}, "after": {"eV_against_the_top_on_the_structures_mesh": -1.18, "parting_H1–H2_Å": 2.71, "bonded": "H to 1 Si (×2)"}}, "at_the_top": {"bonds_to_the_slab_Å": "none, and the nearest contact is 2.00 Å", "own_bonds_Å": {"H1–H2": 0.85}, "bader_charge_e": -0.13, "bader_charges_e": {"H1": -0.1, "H2": -0.03}, "work_function_eV": {"the_layer_alone": 4.71, "with_it": 4.51}, "wavenumbers_cm-1": "144i 312 605 781 834 2497", "structure_Å": "H1 0.00 0.00 2.94; H2 0.76 -0.33 2.76"}}, "run_times": ["a search for a fragment's layers with the learned potential PET-MAD (111 atoms): 1,681 s on 16 vCPUs (AMD EPYC).", "anneals by molecular dynamics, and relaxations with a learned potential, and not DFT (102 atoms): 87 s on one shared H100.", "relaxations with a learned potential, and not DFT (102 atoms): 1 s on one shared H100.", "rev-vdW-DF2 relaxation of a slab in our DFT code, 5 runs (102 atoms): 51 to 181 s each on 16 vCPUs (AMD EPYC, Intel Xeon).", "rev-vdW-DF2 single point on a slab in our DFT code, with a search for lower electronic states, 3 runs (102 to 104 atoms): 57 to 250 s each on 16 vCPUs (AMD EPYC, Intel Xeon).", "a search for a fragment's poses with the learned potential PET-MAD (104 atoms): 241 s on 16 vCPUs (Intel Xeon).", "a search for a step's saddles with the learned potential PET-MAD (104 atoms): 1,974 s on 16 vCPUs (Intel Xeon).", "rev-vdW-DF2 search for a saddle and its ends in our DFT code, with the learned potential PET-MAD choosing the steps (104 atoms): 978 s on 16 vCPUs (AMD EPYC).", "r²SCAN+rVV10 single point on a slab in our DFT code, with a search for lower electronic states, 2 runs (102 to 104 atoms): 127 to 295 s each on 16 vCPUs (AMD EPYC).", "optB88-vdW single point on a slab in our DFT code, with a search for lower electronic states, 2 runs (102 to 104 atoms): 44 to 72 s each on 16 vCPUs (AMD EPYC).", "RPBE single point on a slab in our DFT code, with a search for lower electronic states, 2 runs (102 to 104 atoms): 35 to 44 s each on 16 vCPUs (AMD EPYC).", "rev-vdW-DF2 force constants of an adsorbate by finite differences in our DFT code (104 atoms): 331 s on 16 vCPUs (AMD EPYC)."]}